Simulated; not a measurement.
{"material": "HfRh₃ on GaN(0001)", "family": "contacts to nitride semiconductors", "design": {"semiconductor": "GaN", "face": "(0001)", "contact": "HfRh3"}, "name": "HfRh₃ on GaN(0001)", "semiconductor": "GaN", "semiconductor_face": "(0001)", "contact": "HfRh3", "contact_structure": "relaxed from COD 1537856", "contact_space_group": "Pm-3m", "spin": "none, so any magnetic order is left out", "terminating_element": null, "segregated_element": null, "method": "Periodic cells of alternating semiconductor and contact, each with two interfaces and its own orientation of the contact, which takes the strain. The learned potential PET-MAD chose each cell's endings and arrangement. Our DFT code then relaxed all but the semiconductor's middle in r²SCAN (PAW, 480 eV). A barrier joins r²SCAN's Fermi level to the bulk's HSE06 band edges through the electrostatic potential in that middle, with spin–orbit coupling in the valence edge. It is the named face's, and the interface energy is the mean of that face's and the opposite one's. The interface energy is against the bulk semiconductor and the strained contact, whose strain energy is the learned potential's, at the chemical potentials given, which are in the middle of any range that is left free, and against the pure element for any added atoms. That with no reservoir has each cell at the potentials that favour it least, of those that the two crystals allow. A relaxation has settled once its forces are under 0.12 eV/Å and the next step promises under 0.03 eV, or once they are under 0.35 eV/Å and two steps have gained under 0.03 eV.", "check_against_measurements": {"summary": "This method failed its comparison with measurements on such contacts. Against published electron barriers of 13 contacts on GaN and AlN, it was 1.16 eV off (root mean square), though studies of n-type and p-type layers differ by more than that among themselves. Within one study, the difference between two contacts was 1.00 eV off, which is worse than the 0.42 eV of predicting none. AlGaN₂, BN, most compounds and interface energies are unchecked. That comparison came before the search was made to favour stoichiometric faces, and a rerun of most of its cases was still worse than predicting none. The calculated gaps of GaN and AlN are 3.15 and 5.61 eV, against a measured 3.43 (Liu et al., MRS Proceedings) and 6.02 (Physical Review B 82, 075208, 2010). So these values are this method's, and aren't known to be a real contact's.", "properties": {}}, "notes": ["with one cell, the barrier is that of the arrangement found, and another search could give a different one", "on this polar face the barrier is rough, as the potential's slope in the semiconductor's middle is followed in a straight line to the face", "every interface is clean and at 0 K; the search lets the outer 3 to 4 Å of each crystal mix, which for a reactive metal can take up most or all of the contact, as that may be only 11 Å thick", "the search is short and can miss the lowest arrangement, and the barriers have no image lowering or band bending", "the k-mesh is shifted to leave out the zone's centre, so states at a band's very edge aren't sampled; a negative barrier means that the Fermi level lies in the band, and its size is rough", "VASP supplied the band edges' small steps from the k-mesh to the true extrema, and the spin–orbit shift", "in choosing the cells, any more or less N than a stoichiometric face has was priced at whichever end of the semiconductor's range of chemical potentials favours it least", "the search could add or remove outer atoms, so the element that meets the contact needn't be the one that usually ends this face"], "electron_barrier_eV": 1.56, "hole_barrier_eV": 1.6, "hse06_band_gap_eV": 3.15, "interface_energy_J_per_m2": 1.41, "interface_energy_with_no_reservoir_J_per_m2": 2.07, "values_are": "means over the cells", "cells_without_a_result": 0, "barrier_standard_error_eV": 0.27, "barrier_standard_error_is": "from the 0.27 eV by which such a contact's cells usually scatter", "chemical_potentials_against_the_elements_eV": {"Ga": -0.65, "N": -0.65, "Hf": -1.56, "Rh": -0.52}, "cells": [{"contact_face": "(100)", "contact_strains_percent": [-0.3, -4.0], "area_angstrom2": 44.0, "formula": "Ga45Hf12N45Rh29", "electron_barrier_eV": 1.56, "hole_barrier_eV": 1.6, "interface_energy_J_per_m2": 1.41, "rough_electron_barrier_at_the_opposite_face_eV": 1.01, "k_mesh": [6, 4, 1], "largest_force_eV_per_angstrom": 0.086, "relaxation_settled": true, "thickest_mixed_layer_angstrom": 0.0, "contact_atoms": 41, "contact_atoms_over_3.6_angstrom_from_the_semiconductors": 30, "structure_from_the_learned_potential": {"lattice_angstrom": [[0.0, 5.523, 0.0], [-7.971, -2.761, 0.0], [-0.569, -2.515, 37.813]], "species": ["Rh", "Rh", "Rh", "Rh", "Rh", "Rh", "Hf", "Hf", "Hf", "Rh", "Rh", "N", "N", "N", "N", "N", "Ga", "Ga", "Ga", "Ga", "Ga", "N", "N", "N", "N", "N", "Ga", "Ga", "Ga", "Ga", "Ga", "N", "N", "N", "N", "N", "Ga", "Ga", "Ga", "Ga", "Ga", "N", "N", "N", "N", "N", "Ga", "Ga", "Ga", "Ga", "Ga", "N", "N", "N", "N", "N", "Ga", "Ga", "Ga", "Ga", "Ga", "N", "N", "N", "N", "N", "Ga", "Ga", "Ga", "Ga", "Ga", "N", "N", "N", "N", "N", "Ga", "Ga", "Ga", "Ga", "Ga", "N", "N", "N", "N", "N", "Ga", "Ga", "Ga", "Ga", "Ga", "N", "N", "N", "N", "N", "Ga", "Ga", "Ga", "Ga", "Ga", "Rh", "Rh", "Hf", "Rh", "Hf", "Hf", "Rh", "Rh", "Rh", "Rh", "Rh", "Rh", "Hf", "Hf", "Hf", "Rh", "Rh", "Rh", "Rh", "Rh", "Rh", "Rh", "Rh", "Rh", "Hf", "Hf", "Hf", "Rh", "Rh", "Rh"], "cartesian_positions_angstrom": [[-0.797, 4.202, -14.697], [-0.793, 1.442, -14.697], [-3.464, 1.431, -14.661], [-6.098, 1.433, -14.661], [-6.098, -1.32, -14.654], [-3.466, 4.206, -14.652], [-4.78, 2.807, -12.808], [-7.233, 0.068, -12.728], [-2.327, 0.068, -12.729], [-2.016, 2.812, -12.736], [-7.547, 2.812, -12.736], [-6.399, -0.004, -10.744], [-3.158, -0.004, -10.744], [-4.78, 2.766, -10.671], [-1.572, 2.755, -10.671], [-0.015, -0.006, -10.67], [-4.778, -0.891, -10.094], [-3.177, 1.837, -10.063], [-6.381, 1.837, -10.062], [-1.581, 4.57, -10.004], [-0.006, 1.808, -10.003], [-4.78, -0.908, -8.136], [-3.184, 1.84, -8.109], [-6.377, 1.84, -8.109], [-1.593, 4.6, -8.077], [-7.968, -0.922, -8.076], [-4.78, 2.77, -7.481], [-3.194, 0.005, -7.459], [-6.367, 0.004, -7.459], [-7.963, 2.756, -7.443], [-1.598, 2.756, -7.443], [-6.373, 0.0, -5.512], [-3.19, 0.0, -5.512], [-4.781, 2.765, -5.525], [0.003, -0.001, -5.502], [-1.595, 2.76, -5.502], [0.003, 1.842, -4.864], [-4.781, -0.922, -4.866], [-6.371, 1.842, -4.866], [-1.594, 4.604, -4.864], [-3.192, 1.842, -4.866], [0.0, 1.841, -2.917], [-4.783, -0.92, -2.917], [-6.377, 1.841, -2.917], [-1.594, 4.602, -2.917], [-3.188, 1.841, -2.917], [-6.377, 0.0, -2.277], [-3.188, 0.0, -2.277], [-4.783, 2.761, -2.277], [0.0, 0.0, -2.277], [-1.594, 2.761, -2.277], [-6.377, 0.0, -0.32], [-3.188, 0.0, -0.32], [-4.783, 2.761, -0.32], [0.0, 0.0, -0.32], [-1.594, 2.761, -0.32], [0.0, 1.841, 0.32], [-4.783, -0.92, 0.32], [-6.377, 1.841, 0.32], [-1.594, 4.602, 0.32], [-3.188, 1.841, 0.32], [0.0, 1.841, 2.277], [-4.783, -0.92, 2.277], [-6.377, 1.841, 2.277], [-1.594, 4.602, 2.277], [-3.188, 1.841, 2.277], [-6.377, 0.0, 2.917], [-3.188, 0.0, 2.917], [-4.783, 2.761, 2.917], [0.0, 0.0, 2.917], [-1.594, 2.761, 2.917], [-6.386, 0.001, 4.875], [-3.185, -0.008, 4.872], [-4.789, 2.754, 4.872], [-0.001, 0.008, 4.876], [-1.587, 2.762, 4.875], [-0.0, 1.841, 5.532], [-4.791, -0.921, 5.488], [-6.39, 1.84, 5.513], [-1.583, 4.601, 5.511], [-3.182, 1.84, 5.487], [-3.179, 1.833, 7.433], [-4.798, -0.928, 7.435], [-1.575, 4.602, 7.473], [-6.401, 1.842, 7.476], [-0.001, 1.845, 7.507], [-3.196, -0.017, 8.035], [-4.779, 2.746, 8.038], [-1.612, 2.767, 8.117], [-6.364, 0.007, 8.121], [-0.004, 0.015, 8.163], [-3.22, -0.073, 9.964], [-4.759, 2.691, 9.969], [-1.654, 2.779, 10.091], [-6.326, 0.022, 10.1], [-0.008, 0.063, 10.194], [-3.225, 1.706, 10.699], [-4.752, -1.051, 10.706], [-1.64, 4.637, 10.784], [-6.344, 1.887, 10.786], [-0.004, 1.991, 10.799], [-2.701, 0.342, 13.051], [-5.338, 3.098, 13.057], [-0.034, 0.243, 13.177], [-0.038, 2.994, 13.155], [-5.382, 0.326, 13.265], [-2.666, 3.093, 13.272], [-6.677, -1.104, 15.125], [-1.367, 1.656, 15.128], [-4.025, 1.702, 15.123], [-4.019, -1.058, 15.125], [-1.363, 4.454, 15.139], [-6.681, 1.691, 15.138], [-2.692, 3.069, 17.147], [-0.039, 0.303, 17.162], [-5.354, 0.307, 17.148], [-2.695, 0.31, 17.145], [-0.037, 3.056, 17.133], [-5.348, 3.07, 17.14], [-1.365, 4.446, 19.141], [-6.676, -1.077, 19.14], [-4.022, 1.688, 19.138], [-4.023, -1.078, 19.139], [-1.365, 1.686, 19.145], [-6.676, 1.684, 19.137], [-2.687, 3.069, 21.125], [-0.046, 0.307, 21.123], [-5.351, 0.307, 21.108], [-2.698, 0.307, 21.146], [-0.032, 3.068, 21.145], [-5.351, 3.064, 21.172]]}, "structure_relaxed_in_r2scan": {"lattice_angstrom": [[0.0, 5.523, 0.0], [-7.971, -2.761, 0.0], [-0.574, -2.508, 37.842]], "species": ["Rh", "Rh", "Rh", "Rh", "Rh", "Rh", "Hf", "Hf", "Hf", "Rh", "Rh", "N", "N", "N", "N", "N", "Ga", "Ga", "Ga", "Ga", "Ga", "N", "N", "N", "N", "N", "Ga", "Ga", "Ga", "Ga", "Ga", "N", "N", "N", "N", "N", "Ga", "Ga", "Ga", "Ga", "Ga", "N", "N", "N", "N", "N", "Ga", "Ga", "Ga", "Ga", "Ga", "N", "N", "N", "N", "N", "Ga", "Ga", "Ga", "Ga", "Ga", "N", "N", "N", "N", "N", "Ga", "Ga", "Ga", "Ga", "Ga", "N", "N", "N", "N", "N", "Ga", "Ga", "Ga", "Ga", "Ga", "N", "N", "N", "N", "N", "Ga", "Ga", "Ga", "Ga", "Ga", "N", "N", "N", "N", "N", "Ga", "Ga", "Ga", "Ga", "Ga", "Rh", "Rh", "Hf", "Rh", "Hf", "Hf", "Rh", "Rh", "Rh", "Rh", "Rh", "Rh", "Hf", "Hf", "Hf", "Rh", "Rh", "Rh", "Rh", "Rh", "Rh", "Rh", "Rh", "Rh", "Hf", "Hf", "Hf", "Rh", "Rh", "Rh"], "cartesian_positions_angstrom": [[-0.798, 4.196, -14.755], [-0.794, 1.434, -14.75], [-3.464, 1.427, -14.672], [-6.094, 1.426, -14.683], [-6.097, -1.325, -14.663], [-3.472, 4.199, -14.672], [-4.783, 2.793, -12.837], [-7.227, 0.069, -12.752], [-2.336, 0.048, -12.751], [-1.965, 2.81, -12.698], [-7.599, 2.809, -12.696], [-6.414, -0.001, -10.762], [-3.151, 0.002, -10.761], [-4.782, 2.762, -10.71], [-1.578, 2.766, -10.635], [-0.017, 0.0, -10.633], [-4.783, -0.891, -10.122], [-3.181, 1.841, -10.069], [-6.385, 1.84, -10.069], [-1.583, 4.578, -9.99], [-0.013, 1.816, -9.995], [-4.783, -0.91, -8.151], [-3.191, 1.839, -8.108], [-6.374, 1.838, -8.108], [-1.599, 4.605, -8.06], [-7.967, -0.918, -8.063], [-4.782, 2.772, -7.482], [-3.201, 0.004, -7.458], [-6.364, 0.004, -7.459], [-7.962, 2.756, -7.443], [-1.602, 2.756, -7.443], [-6.372, 0.001, -5.51], [-3.193, 0.001, -5.51], [-4.782, 2.767, -5.524], [0.003, -0.002, -5.5], [-1.596, 2.759, -5.5], [0.003, 1.842, -4.866], [-4.783, -0.921, -4.865], [-6.372, 1.842, -4.867], [-1.597, 4.603, -4.866], [-3.194, 1.842, -4.867], [0.0, 1.841, -2.917], [-4.783, -0.92, -2.917], [-6.377, 1.841, -2.917], [-1.594, 4.602, -2.917], [-3.188, 1.841, -2.917], [-6.377, 0.0, -2.277], [-3.188, 0.0, -2.277], [-4.783, 2.761, -2.277], [0.0, 0.0, -2.277], [-1.594, 2.761, -2.277], [-6.377, 0.0, -0.32], [-3.188, 0.0, -0.32], [-4.783, 2.761, -0.32], [0.0, 0.0, -0.32], [-1.594, 2.761, -0.32], [0.0, 1.841, 0.32], [-4.783, -0.92, 0.32], [-6.377, 1.841, 0.32], [-1.594, 4.602, 0.32], [-3.188, 1.841, 0.32], [0.0, 1.841, 2.277], [-4.783, -0.92, 2.277], [-6.377, 1.841, 2.277], [-1.594, 4.602, 2.277], [-3.188, 1.841, 2.277], [-6.377, 0.0, 2.917], [-3.188, 0.0, 2.917], [-4.783, 2.761, 2.917], [0.0, 0.0, 2.917], [-1.594, 2.761, 2.917], [-6.385, 0.002, 4.871], [-3.186, -0.006, 4.867], [-4.788, 2.756, 4.867], [-0.0, 0.007, 4.871], [-1.588, 2.762, 4.871], [-0.0, 1.841, 5.529], [-4.79, -0.922, 5.492], [-6.387, 1.841, 5.513], [-1.585, 4.602, 5.509], [-3.184, 1.84, 5.492], [-3.182, 1.833, 7.436], [-4.794, -0.929, 7.437], [-1.575, 4.603, 7.464], [-6.398, 1.842, 7.47], [-0.0, 1.846, 7.5], [-3.192, -0.017, 8.05], [-4.781, 2.746, 8.058], [-1.612, 2.768, 8.113], [-6.362, 0.007, 8.12], [-0.002, 0.012, 8.153], [-3.208, -0.075, 9.974], [-4.76, 2.691, 9.986], [-1.64, 2.77, 10.073], [-6.331, 0.013, 10.086], [-0.004, 0.042, 10.159], [-3.21, 1.709, 10.712], [-4.753, -1.042, 10.721], [-1.626, 4.62, 10.779], [-6.349, 1.872, 10.789], [-0.002, 1.958, 10.776], [-2.726, 0.317, 13.03], [-5.335, 3.088, 13.052], [-0.046, 0.291, 13.195], [-0.041, 3.038, 13.105], [-5.384, 0.319, 13.277], [-2.67, 3.065, 13.28], [-6.683, -1.09, 15.111], [-1.372, 1.662, 15.109], [-4.033, 1.69, 15.131], [-4.019, -1.067, 15.128], [-1.364, 4.454, 15.136], [-6.692, 1.701, 15.13], [-2.695, 3.065, 17.135], [-0.039, 0.307, 17.144], [-5.361, 0.305, 17.135], [-2.694, 0.308, 17.132], [-0.047, 3.058, 17.125], [-5.353, 3.072, 17.13], [-1.371, 4.447, 19.136], [-6.679, -1.081, 19.133], [-4.029, 1.695, 19.13], [-4.028, -1.071, 19.13], [-1.369, 1.688, 19.138], [-6.681, 1.683, 19.131], [-2.695, 3.072, 21.121], [-0.045, 0.299, 21.119], [-5.353, 0.306, 21.101], [-2.697, 0.314, 21.135], [-0.04, 3.063, 21.134], [-5.356, 3.065, 21.166]]}}], "notes_on_the_results": {"notes": ["the search could add or remove atoms at the chemical potentials given, as if from a reservoir, and the interface energy includes what that gained; had the two crystals been their only source, with pure elements left over, the same cells would give 2.07 J/m², or less if those elements reacted in turn"]}, "run_times": ["structure search with the learned potential PET-MAD, 2 runs (76 to 131 atoms): 445 to 866 s each on 16 vCPUs (AMD EPYC).", "r²SCAN relaxation in our DFT code (131 atoms): 210 s on 16 vCPUs (AMD EPYC).", "r²SCAN single point in our DFT code (131 atoms): 681 s on 16 vCPUs (AMD EPYC)."]}